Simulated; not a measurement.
{"formula": "CuNb2O6", "space_group": "Pbcn", "property": "vacancy", "of": {"defect": "O vacancy", "site": ["O", "8d", 0.0843, 0.0901, 0.8448], "charge": 0}, "method": {"name": "r²SCAN supercell, relaxed in a fixed cell", "program": "dft", "known_error": "In 25 pure metals the vacancy's energy was 0.3 eV from the measured one on average and up to 1.1 eV off, and O's in twelve oxides 0.8 eV and up to 1.9; no alloy or metallic compound was checked, and of magnetic compounds only two oxides, whose O vacancies were 0.3 and 0.9 eV too high."}, "notes": ["Those differ slightly, which adds to the error of any difference between the runs, and can by itself fail a check.", "It is in an antiferromagnetic supercell of 144 atoms that repeats every 11.2 Å.", "In the compound the chemical potential of O is at most its element's, and wherever it is lower, the vacancy costs less by as much.", "This functional tends to spread electrons that may really be localised, with a distortion and a deep level, and no starting structure was made to localise one.", "Only the neutral defect was calculated, though in a crystal with a gap a charged one may cost less.", "An element's sites are numbered in the order in which the structure lists them.", "The remaining notes are on the crystal's structure and ground state.", "r²SCAN can choose the wrong magnetic order, or give one to a crystal that really has none."], "caution": "The crystal's structure or ground state is in some doubt; see the notes after the results.", "values": {"formation_energy_with_its_atom_put_in_its_element_eV": 3.33, "the_same_with_no_atom_moved_eV": 4.78, "element_as": "O₂ molecules", "change_of_net_moment_muB": null}, "structure": {"cell": {"a": 14.132, "b": 5.605, "c": 5.138}, "sites": [["Cu", "4c", 0, 0.1693, 0.25], ["Nb", "8d", 0.1594, 0.3152, 0.7106], ["O", "8d", 0.0843, 0.0901, 0.8448], ["O", "8d", 0.0919, 0.399, 0.3917], ["O", "8d", 0.2408, 0.3688, 0.0366]], "relaxed_in": "r²SCAN", "starting_structure": "a measured one from the Crystallography Open Database"}, "ground_state": {"method": "r²SCAN", "program": "dft", "energy_above_hull_meV_per_atom": 6, "magnetic_order": "antiferromagnetic"}, "notes_on_the_results": {"notes": ["Of the sites that DFT relaxed, the cheapest is O1.", "Relaxing moves the nearest atoms: 1 Nb by 0.48 Å outwards; 1 Cu by under 0.01 Å. The only distance that shortens by 0.4 Å or more, to under 3.6 Å, is Nb–O, from 2.29 to 1.85 Å.", "It has a net moment of 0.99 μB. This cell's electrons don't divide between the spins in whole numbers, as a lone defect's would, so its moment is unsure. The crystal's gap in r²SCAN is 1.41 eV, and the vacancy leaves 3.0 electrons in it, about 0.6 eV above the valence band, and 2.0 electrons in the conduction band or near it. Further filled levels lie up to about 0.3 eV above the valence band. Electrons or holes crowd the band of so small a cell, and an estimate of that, 0.05 eV, has been taken off the energy. Even so, the vacancy's energy can lie 0.5 eV from a lone one's.", "A learned potential (PET-OMat) gave DFT its first guesses. It also pushed the atoms around this vacancy to look for other minima, and the lowest that it reached in that way led DFT to the same energy as another starting structure. From the undistorted crystal, DFT reached the same energy. Also relaxed: O2, 0.91 eV higher (its largest move is Nb's 0.30 Å and its highest filled level lies about 1.4 eV above the valence band); O3, 1.20 eV higher (its largest move is O's 0.66 Å and its highest filled level lies about 1.4 eV above the valence band).", "The remaining notes are on the crystal's structure and ground state.", "Without a U, the gap in r²SCAN of a compound with moments on an open d shell can be several times too narrow."]}, "run_times": {"this_property": ["Choice of a supercell: 2 s on 16 vCPUs (Intel Xeon).", "The learned potential PET-OMat, relaxations of a supercell with a vacancy (143 atoms, 3 defect positions): 2.6 min on 16 vCPUs (AMD EPYC).", "r²SCAN relaxation in a fixed cell, 8 runs (4 k-points, spin-polarised): from 2.1 min (144 atoms, 6 steps) to 7.0 min (143 atoms, 4 steps) on 16 vCPUs, summing to 36 min.", "r²SCAN single point, 11 runs (spin-polarised): from 82 s (36 atoms, 64 k-points) to 10 min (143 atoms, 16 k-points) on 16 vCPUs (AMD EPYC), summing to 30 min.", "r²SCAN single point (36 atoms, 16 k-points, spin-polarised): 46 s on 4 vCPUs (AMD EPYC).", "r²SCAN relaxation in a fixed cell (143 atoms, 4 k-points, spin-polarised, 14 steps): 1.7 h on 16 vCPUs (AMD EPYC).", "r²SCAN single point, 2 runs (143 atoms, 4 k-points, spin-polarised): 9.6 to 13 min each on 16 vCPUs (AMD EPYC).", "Together these used 52 vCPU-hours.", "Its runs, timed or not, include those on the perfect crystal, but not any shared ones behind its element's energy."]}}